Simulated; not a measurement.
{"formula": "Ba3Bi2TeO9", "space_group": "P-3c1", "property": "phonon spectrum", "method": {"name": "harmonic phonons by finite displacements in r²SCAN", "program": "Our DFT code for the forces and phonopy 4.13 for the interpolation, with our own scripts for the force constants and sums", "known_error": "In our tests of r²SCAN, 11 of 136 crystals with a measured structure had an imaginary mode, and in 7 crystals whose lowest mode was at 20i to 73i cm⁻¹, VASP's lay within 9 cm⁻¹ of it."}, "notes": ["The LO–TO splitting is from Born charges and ε∞ found by perturbation theory in our DFT code with r²SCAN.", "The optical frequencies at Γ are without the shift of the longitudinal modes.", "The zone's boundary is listed only where a wave doubles the cell.", "A negative frequency is an imaginary one.", "Wavevectors q are in the reciprocal axes of the conventional cell.", "The vibrations are calculated without spin–orbit coupling, which can shift them with such heavy atoms.", "The remaining notes are on the crystal's structure and ground state.", "With spin–orbit coupling a gap in r²SCAN is usually too narrow, so it needn't be nearer the real one than the gap without."], "caution": "Some of these results are doubtful; see the notes after them.", "structure": {"cell": {"a": 6.212, "c": 14.819}, "sites": [["Ba", "2a", 0, 0, 0.25], ["Ba", "4d", "1/3", "2/3", 0.081], ["Bi", "4d", "1/3", "2/3", 0.3324], ["Te", "2b", 0, 0, 0], ["O", "6f", 0.4459, 0, 0.25], ["O", "12g", 0.0759, 0.2857, 0.9248]], "relaxed_in": "r²SCAN", "starting_structure": "a measured one from the Crystallography Open Database"}, "values": {"has_imaginary_modes": null, "highest_frequency_cm-1": 667, "optical_frequencies_at_gamma_cm-1": [9, 9, 37, 37, 51, 51, 54, 54, 61, 61, 66, 67, 72, 78, 82, 83, 91, 106, 106, 108, 108, 111, 117, 117, 118, 118, 119, 119, 122, 126, 126, 129, 129, 135, 135, 150, 150, 151, 151, 158, 159, 171, 177, 201, 202, 227, 227, 240, 244, 244, 260, 260, 272, 272, 278, 291, 296, 361, 361, 363, 363, 364, 367, 379, 379, 380, 381, 381, 396, 396, 407, 422, 422, 490, 523, 523, 546, 546, 571, 571, 581, 581, 619, 657, 657, 661, 664], "highest_longitudinal_frequency_at_gamma_cm-1": 667, "frequencies_at_zone_boundary_cm-1": {"A": [17, 17, 17, 17, 40, 40, 40, 40, 45, 45, 59, 59, 59, 59, 74, 74, 78, 78, 94, 94, 107, 107, 107, 107, 117, 117, 117, 117, 123, 123, 123, 123, 132, 132, 132, 132, 141, 141, 151, 151, 151, 151, 166, 166, 171, 171, 201, 201, 234, 234, 234, 234, 263, 263, 268, 268, 268, 268, 305, 305, 361, 361, 361, 361, 372, 372, 380, 380, 380, 380, 402, 402, 408, 408, 408, 408, 534, 534, 534, 534, 577, 577, 577, 577, 619, 619, 657, 657, 666, 666], "M": [37, 38, 45, 46, 50, 53, 55, 56, 57, 62, 65, 66, 68, 71, 75, 77, 78, 80, 80, 80, 82, 84, 86, 92, 95, 98, 98, 105, 109, 114, 117, 117, 124, 127, 132, 134, 136, 138, 139, 141, 147, 153, 173, 179, 203, 206, 216, 225, 227, 227, 231, 240, 247, 250, 252, 254, 283, 284, 285, 293, 353, 361, 362, 368, 376, 377, 381, 388, 389, 401, 405, 411, 412, 422, 425, 461, 473, 485, 527, 550, 569, 570, 575, 584, 635, 639, 657, 657, 658, 661], "L": [38, 38, 42, 42, 53, 53, 56, 56, 62, 62, 65, 65, 69, 69, 74, 74, 76, 76, 80, 80, 84, 84, 94, 94, 97, 97, 102, 102, 112, 112, 115, 115, 124, 124, 133, 133, 137, 137, 141, 141, 150, 150, 176, 176, 203, 203, 221, 221, 228, 228, 233, 233, 251, 251, 252, 252, 283, 283, 290, 290, 355, 355, 364, 364, 377, 377, 386, 386, 399, 399, 405, 405, 416, 416, 434, 434, 488, 488, 538, 538, 567, 567, 580, 580, 639, 639, 654, 654, 661, 661]}, "dispersion_cm-1": {"(ζ, 0, 0)": {"ζ = 0": [0, 0, 0, 9, 9, 37, 37, 51, 51, 54, 55, 61, 61, 66, 67, 72, 78, 82, 83, 91, 106, 108, 108, 109, 111, 117, 117, 118, 118, 119, 120, 122, 126, 126, 129, 135, 135, 150, 150, 151, 151, 158, 159, 171, 177, 187, 201, 202, 227, 233, 240, 244, 244, 260, 260, 272, 278, 282, 291, 296, 361, 363, 363, 364, 367, 379, 379, 380, 381, 381, 387, 396, 396, 407, 422, 490, 523, 523, 532, 546, 546, 571, 572, 581, 619, 644, 657, 657, 661, 664], "ζ = 1/12*": [-10, -5, 18, 20, 24, 38, 40, 52, 52, 55, 57, 58, 62, 66, 67, 74, 78, 82, 84, 92, 105, 105, 105, 107, 109, 114, 116, 116, 117, 119, 120, 122, 124, 125, 129, 135, 136, 148, 150, 151, 152, 160, 161, 172, 177, 187, 200, 202, 227, 234, 240, 244, 244, 260, 263, 271, 275, 283, 290, 295, 356, 361, 362, 363, 376, 378, 379, 380, 382, 383, 390, 395, 398, 414, 420, 484, 521, 524, 536, 540, 545, 562, 573, 581, 628, 644, 656, 658, 660, 665], "ζ = 1/4*": [17, 24, 36, 37, 43, 45, 52, 57, 61, 61, 63, 64, 66, 69, 72, 73, 80, 84, 86, 88, 91, 96, 96, 98, 99, 101, 104, 110, 113, 114, 118, 119, 120, 125, 130, 132, 137, 143, 150, 150, 151, 161, 173, 174, 184, 193, 206, 206, 226, 236, 241, 243, 244, 257, 257, 264, 276, 287, 288, 289, 351, 359, 364, 364, 374, 379, 379, 388, 391, 395, 397, 399, 409, 410, 439, 464, 504, 506, 532, 536, 548, 553, 579, 582, 643, 646, 651, 658, 662, 666], "ζ = 1/2": [37, 38, 45, 46, 50, 53, 55, 56, 57, 62, 65, 66, 68, 71, 75, 77, 78, 80, 80, 80, 82, 84, 86, 92, 95, 98, 98, 105, 109, 114, 117, 117, 124, 127, 132, 134, 136, 138, 139, 141, 147, 153, 173, 179, 203, 206, 216, 225, 227, 227, 231, 240, 247, 250, 252, 254, 283, 284, 285, 293, 353, 361, 362, 368, 376, 377, 381, 388, 389, 401, 405, 411, 412, 422, 425, 461, 473, 485, 527, 550, 569, 570, 575, 584, 635, 639, 657, 657, 658, 661]}, "(ζ, ζ, 0)": {"ζ = 0": [0, 0, 0, 9, 9, 37, 37, 51, 51, 54, 55, 61, 61, 66, 67, 72, 78, 82, 83, 91, 106, 108, 108, 109, 111, 117, 117, 118, 118, 119, 120, 122, 126, 126, 129, 135, 135, 150, 150, 151, 151, 158, 159, 171, 177, 187, 201, 202, 227, 233, 240, 244, 244, 260, 260, 272, 278, 282, 291, 296, 361, 363, 363, 364, 367, 379, 379, 380, 381, 381, 387, 396, 396, 407, 422, 490, 523, 523, 532, 546, 546, 571, 572, 581, 619, 644, 657, 657, 661, 664], "ζ = 1/12*": [-16, 22, 23, 26, 38, 40, 44, 52, 54, 57, 57, 62, 63, 66, 67, 74, 78, 83, 84, 94, 99, 101, 103, 105, 105, 110, 113, 114, 116, 117, 120, 121, 124, 125, 129, 135, 137, 145, 149, 150, 154, 162, 165, 175, 176, 188, 201, 202, 226, 236, 239, 244, 245, 258, 267, 268, 270, 284, 290, 292, 353, 361, 362, 364, 377, 378, 380, 384, 385, 386, 393, 395, 401, 416, 426, 478, 511, 532, 534, 536, 537, 558, 573, 582, 637, 644, 654, 660, 660, 665], "ζ = 1/3*": [22, 44, 44, 51, 52, 52, 56, 56, 60, 61, 61, 66, 67, 67, 69, 72, 73, 73, 83, 90, 90, 91, 91, 94, 97, 97, 99, 103, 103, 109, 125, 125, 133, 133, 134, 135, 135, 135, 140, 140, 145, 146, 176, 187, 204, 204, 209, 209, 234, 234, 238, 238, 249, 249, 255, 255, 280, 283, 283, 294, 353, 360, 371, 371, 374, 374, 382, 395, 400, 400, 404, 413, 413, 424, 438, 438, 472, 472, 536, 536, 559, 565, 565, 586, 647, 647, 656, 656, 657, 662], "ζ = 1/2": [37, 38, 45, 46, 50, 53, 55, 56, 57, 62, 65, 66, 68, 71, 75, 77, 78, 80, 80, 80, 82, 84, 86, 92, 95, 98, 98, 105, 109, 114, 117, 117, 124, 127, 132, 134, 136, 138, 139, 141, 147, 153, 173, 179, 203, 206, 216, 225, 227, 227, 231, 240, 247, 250, 252, 254, 283, 284, 285, 293, 353, 361, 362, 368, 376, 377, 381, 388, 389, 401, 405, 411, 412, 422, 425, 461, 473, 485, 527, 550, 569, 570, 575, 584, 635, 639, 657, 657, 658, 661]}, "(0, 0, ζ)": {"ζ = 0": [0, 0, 0, 9, 9, 37, 37, 51, 51, 54, 54, 61, 61, 67, 72, 72, 78, 83, 91, 100, 106, 106, 108, 108, 117, 117, 118, 118, 119, 119, 122, 126, 126, 129, 129, 135, 135, 150, 150, 151, 151, 158, 159, 163, 171, 177, 201, 202, 227, 227, 244, 244, 250, 260, 260, 272, 272, 278, 296, 311, 361, 361, 363, 363, 367, 379, 379, 380, 381, 381, 392, 396, 396, 407, 422, 422, 523, 523, 546, 546, 571, 571, 581, 581, 618, 619, 657, 657, 664, 667], "ζ = 1/8*": [-6, -6, 12, 14, 14, 37, 37, 50, 50, 55, 55, 61, 61, 67, 69, 73, 80, 83, 89, 100, 106, 106, 108, 108, 117, 117, 118, 118, 120, 120, 124, 126, 126, 129, 129, 135, 135, 150, 150, 151, 151, 156, 160, 164, 171, 177, 201, 202, 227, 227, 243, 243, 251, 261, 261, 272, 272, 277, 297, 310, 361, 361, 363, 363, 368, 379, 379, 379, 381, 381, 394, 397, 397, 407, 421, 421, 524, 524, 545, 545, 572, 572, 581, 581, 618, 619, 657, 657, 665, 667], "ζ = 1/4*": [2, 2, 19, 19, 24, 36, 36, 47, 47, 57, 57, 61, 61, 62, 68, 74, 80, 82, 89, 99, 106, 106, 108, 108, 117, 117, 118, 118, 121, 121, 125, 125, 129, 130, 130, 134, 134, 150, 150, 151, 151, 152, 161, 166, 171, 175, 201, 202, 229, 229, 240, 240, 254, 263, 263, 271, 271, 273, 300, 309, 361, 361, 362, 362, 368, 377, 380, 380, 381, 381, 396, 399, 399, 406, 418, 418, 526, 526, 542, 542, 573, 573, 580, 580, 618, 619, 657, 657, 665, 667], "ζ = 1/2": [17, 17, 17, 17, 40, 40, 40, 40, 45, 45, 59, 59, 59, 59, 74, 74, 78, 78, 94, 94, 107, 107, 107, 107, 117, 117, 117, 117, 123, 123, 123, 123, 132, 132, 132, 132, 141, 141, 151, 151, 151, 151, 166, 166, 171, 171, 201, 201, 234, 234, 234, 234, 263, 263, 268, 268, 268, 268, 305, 305, 361, 361, 361, 361, 372, 372, 380, 380, 380, 380, 402, 402, 408, 408, 408, 408, 534, 534, 534, 534, 577, 577, 577, 577, 619, 619, 657, 657, 666, 666]}}, "density_of_states": {"bin_width_cm-1": 40, "percent_of_modes": [3, 16, 15, 12, 4, 7, 5, 4, 2, 9, 5, 2, 1, 3, 3, 0, 6], "percent_imaginary": 0.1}, "mean_frequency_cm-1": null, "zero_point_energy_meV_per_atom": null, "vibrational_entropy_J_per_K_mol_atoms": null, "isochoric_heat_capacity_J_per_K_mol_atoms": null}, "ground_state": {"method": "r²SCAN", "program": "our DFT code", "energy_above_hull_meV_per_atom": 0, "magnetic_order": "none"}, "notes_on_the_results": {"notes": ["The force constants are from frozen waves at 4 distinct wavevectors, on a superlattice that is at least 12 Å across. One more wave was calculated, where the interpolation was imaginary. One further wave was calculated apart, and the interpolation doesn't use it.", "It isn't settled whether any mode is imaginary. The lowest calculated mode is 6i cm⁻¹ at q = (0, 0, 1/6). That mode's stiffness is within the calculation's noise of zero. It has 32% of its kinetic energy on O, 32% on Ba and 29% on Bi, and moves the atoms mostly perpendicular to c. O moves furthest.", "The sums over the modes don't count as values, since they need every mode to be real, which is in doubt. With every imaginary mode taken as a real one of the same size, the sums over the zone give a mean frequency of 251 cm⁻¹, a zero-point energy of 46.7 meV per atom, and at 298 K an entropy of 30.2 and a heat capacity of 21.3 J/(K·mol of atoms). The lowest gap in the spectrum runs from 311 to 351 cm⁻¹.", "The dispersion's lines are in the reciprocal axes of the conventional cell, and run from Γ up to the wave that doubles the primitive cell. A point with * is interpolated, which is least sure for the lowest branches, and can make a real mode imaginary. At ζ = 0 the longitudinal modes have their shift for that direction. A mode with * that lies below the lowest calculated one may be the interpolation's own error. Here the interpolation may well make the lowest modes too soft.", "The remaining notes are on the crystal's structure and ground state.", "Without spin–orbit coupling, a wide gap in r²SCAN of an oxide of Bi is typically within about 10% of the measured edge of absorption."]}, "run_times": {"this_property": ["Our DFT code, r²SCAN single point, 2 runs (30 atoms): 37 s (32 k-points) and 43 s (72 k-points) on 4 vCPUs (AMD EPYC).", "Our DFT code, r²SCAN single point, 106 runs: from 19 s (30 atoms, 150 k-points) to 12 min (180 atoms, 25 k-points) on 16 vCPUs (AMD EPYC), summing to 4.7 h.", "Our DFT code, r²SCAN single point (180 atoms, 25 k-points): 8.0 min on 32 vCPUs (AMD EPYC).", "Our DFT code, r²SCAN DFPT permittivity and Born charges with their ground state (30 atoms, 36 k-points, further k-points of its own for the field's response): 38 s on 16 vCPUs (AMD EPYC).", "phonopy, phonon spectrum and thermal properties from given force constants (30 atoms): 23 s on 4 vCPUs (Intel Xeon).", "phonopy, phonon density of states from given force constants (30 atoms): 8 s on 4 vCPUs (Intel Xeon).", "phonopy, phonon dispersion from given force constants (30 atoms): 2 s on 4 vCPUs (Intel Xeon).", "Together these used 80 vCPU-hours."]}}